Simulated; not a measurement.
{"property": "capture of carriers at a defect's level", "host": "wurtzite GaN", "formula": "GaN", "space_group": "P6_3mc", "defect": "an interstitial F", "symbol": "F_i", "level": "(0/-1)", "series": ["Capture at the levels of F_i in wurtzite GaN", "Capture at the (0/-1) level of F_i in wurtzite GaN, alone and with a neighbouring defect", "Capture at the (0/-1) level of interstitials in wurtzite GaN", "Capture at the (0/-1) level of interstitial F, in several hosts"], "method": "Every value is calculated by DFT, and not measured, in our plane-wave PAW DFT code. Each is under its method's name: the screened hybrid HSE06; DD-r²SCAN, which is r²SCAN with a share of 1/ε∞ = 0.184 of unscreened exact exchange; the middle-range hybrid HISS; or plain r²SCAN, whose gap is too narrow. The cell has 156 sites, on r²SCAN's lattice, with one mean-value k-point and smooth cutoffs centred on 510 eV (HSE06 and HISS) and 570 eV (DD-r²SCAN and r²SCAN). Each charge's start came from a search of many sites, shapes and spins in r²SCAN and HSE06, on an earlier build. HSE06 relaxed those starts. To find two states that a downhill path joins, one charge's structure is then given the other charge and relaxed. Each method relaxed both states at those spins, and followed each along the line through the minima, with closed shells kept unpolarised. Lower electronic states were searched for at both minima's structures, and not at the other points. The points take a looser SCF tolerance than the default, which moved a test's energy by under 0.2 meV. Where the carrier leaves its orbital on the defect, the difference of the two curves is extended as a straight line. Levels have Kumagai and Oba's correction (Phys. Rev. B 89, 195205), and count from that method's own band edges. The ions beyond the cell are added, as a second vibration that a point charge displaces, to the relaxation energies, Huang–Rhys factors, light, barriers and cross-sections. Cross-sections follow Alkauskas, Yan and Van de Walle (Phys. Rev. B 90, 075202), on each method's anharmonic curves. All take HSE06's electron–phonon coupling with the bands within 26 meV of the edge, uncorrected for the cell's charge, and a point charge's Sommerfeld factor at HSE06's harmonic mean mass. That analysis is by our own code. There is no spin–orbit coupling, dispersion term, vibrational entropy or narrowing of the gap by vibrations.", "lab_check": {"result": "This kind missed most of the marks that were set before it was compared with measurements. Only its levels passed. The figures are HSE06's, mostly for Si, Ge and GaN, and no gate oxide or silicon nitride was checked.", "levels": "Passed in HSE06 and DD-r²SCAN, and missed in the other two. 55 of 57 were found, and missed by 0.13 eV on average (10% of the gap), and by up to 0.67. DD-r²SCAN's missed by 0.13, HISS's by 0.18 and r²SCAN's by 0.28. Differences within a host missed by 0.14 eV, which is 90% of their mean size, though those over 0.2 eV had the right sign in 93% of pairs. The only three in oxides (Ga₂O₃ and ZnO) were all about 0.4 eV too shallow (34 to 71% of their depth). HSE06's gaps of GaN and AlN are 8% too narrow, and the other hybrids' 5 to 16% too wide. Oxides' gaps may be further off.", "relaxation_energies": "Missed. 20 were too large by 0.17 eV on average (53% of the measured mean), as an offset and not a factor, and the other hybrids' were larger still. In GaN about 0.07 eV of that comes from how the measured ones are defined. Changes within a host were good to 28%, and those over 0.1 eV had the right sign in 96% of pairs. Ten phonon energies were 37% too low, largely as they leave out the ions beyond the cell.", "light": "Missed. All 16 energies were too low, by 0.45 eV on average (17%; DD-r²SCAN's missed by 12% and HISS's by 11%) and by up to 1.3 in ZnO, though changes over 0.2 eV within a host all had the right sign. Ten widths in GaN were within 11% on average, but their order was unreliable.", "cross_sections": "Missed badly. 30 of 44 got a value. The 16 that release under three times their relaxation energy were off by a median factor of 10, and by up to 10⁵. The other 14 were off by a median factor of about 6,000, and by up to 10¹⁰ or more, nearly all too low, as were all 7 at attractive centres.", "barriers": "Missed. The cross-sections' own had a value for only 11, which missed by 0.02 eV on average, or as much as their size. Of the 16 classical barriers on the curves, 8 were under 0.1 eV, and the rest were 0.12 to 2.3 eV. So a high barrier or a small cross-section here doesn't show that the real capture is slow."}, "known_error": "A random sample, of 69 levels of 25 defects, was repeated in HSE06 in a cell about twice as large, at one k-point. In gaps over 2 eV the levels moved by 0.3% of the gap on average, the relaxation energies by 1.5% of their mean and the barriers by 5% of theirs. In narrower gaps those were 1.3%, 7% and 27%, the last mostly in a few cases. Cross-sections typically moved under twofold, but at worst by over 10⁵ (in Ge). By the later, fuller set of those repeats, about one in nine distances between the minima, and one in seven Huang–Rhys factors, moved by 10% or more. Searching 26 crossings in all coordinates changed their barriers by about 20% of their mean, and lowered 5 by over 0.1 eV. In a small cell, VASP's HSE06 repeated 172 sums of the two relaxation energies to 0.3% of their mean in the wider gaps, and to 0.5% in the narrower. In one more it ended in another electronic state, and was 55% higher. A barrier that rests on an extended curve is rough. Searching 61 defects again, with three times the random moves, found a lower state at 7 of their 183 stable charges (4%).", "definitions": "Q is the mass-weighted distance along the straight line from the higher charge's minimum (x = 0) to the lower's (x = 1). A charge's relaxation energy is its energy at the other's structure above its own minimum. Its phonon energy is from the cell's curvature along Q about that minimum, and its Huang–Rhys factor counts the phonons in its relaxation. A barrier on the curves is the least classical energy at which the two states meet, with the carrier at its band's edge. Tunnelling or a crossing off the line can make a real activation energy far lower, and a repulsive centre's field adds to it. Marcus's is (released − λ)²/4λ, for the mean relaxation energy λ, where the two are within twofold. A capture is inverted if it releases more than the final charge's relaxation energy. Light's energies are vertical ones, between the level and that band's edge. They're given where they lie in the gap and both charges keep the carrier on the defect, and don't show that it glows. A width is at half height, for a Gaussian. It takes one vibration along the line for all those in the cell, and so is narrower than they would give wherever soft and stiff ones both take part. A cross-section is for direct capture by many phonons alone, into one final structure, and is the coefficient over √(3kT/m), with the density-of-states mass. It leaves out capture through excited or hydrogen-like states, other vibrations, Auger capture and light, so a real one can be far larger. The carrier is taken to be in its band, though many oxides trap holes by themselves. A host's atom between the sites, with an empty site beside it, has sometimes just swung aside by about 1 Å, with its bonds whole. A small v is a vacancy.", "notes_with_values_in_HSE06_unless_they_name_another_method": ["Some of these results are doubtful; see the notes after them."], "band_gap_eV": {"HSE06": 3.21, "DD-r²SCAN": 3.69, "HISS": 4.06, "r²SCAN": 2.36}, "level_above_valence_band_eV": {"HSE06": 0.68, "DD-r²SCAN": 0.96, "HISS": 1.16, "r²SCAN": 0.16}, "distance_between_the_minima_u½Å": {"HSE06": 5.77, "DD-r²SCAN": 5.69, "HISS": 5.82, "r²SCAN": 5.56}, "longest_move_of_an_atom_Å": {"HSE06": 0.56, "DD-r²SCAN": 0.55, "HISS": 0.57, "r²SCAN": 0.53}, "part_of_each_relaxation_energy_from_ions_beyond_the_cell_eV": 0.14, "states": [{"charge": 0, "net_spin_μB": 1, "structure_in_HSE06": "One F lies between the sites, with 5 Ga at 1.86 to 2.41 Å and 1 N at 2.14 Å. Of the host's other atoms, these have drawn apart: Ga–N from 1.95 to 3.03 Å.", "relaxation_is_a_rough_one_from_an_extended_curve_in": "HSE06, DD-r²SCAN, HISS and r²SCAN", "relaxation_energy_eV": {"HSE06": 1.36, "DD-r²SCAN": 1.45, "HISS": 1.64, "r²SCAN": 1.07}, "phonon_energy_meV": {"HSE06": 20, "DD-r²SCAN": 20, "HISS": 21, "r²SCAN": 19}, "Huang_Rhys_factor": {"HSE06": 63.0, "DD-r²SCAN": 66.0, "HISS": 72.0, "r²SCAN": 51.0}}, {"charge": -1, "net_spin_μB": 0, "structure_in_HSE06": "One F lies between the sites, with 6 Ga at 1.97 to 2.57 Å and 6 N at 2.31 to 2.42 Å. Only an atom's twelve nearest neighbours are counted, and others may be as near as the last.", "relaxation_energy_eV": {"HSE06": 1.98, "DD-r²SCAN": 2.0, "HISS": 2.04, "r²SCAN": 1.89}, "phonon_energy_meV": {"HSE06": 40, "DD-r²SCAN": 40, "HISS": 40, "r²SCAN": 40}, "Huang_Rhys_factor": {"HSE06": 47.0, "DD-r²SCAN": 48.0, "HISS": 48.0, "r²SCAN": 45.0}}], "electron_capture": {"reaction": "F_i(0) + e⁻ → F_i(-1)", "centre": "neutral", "energy_released_eV": {"HSE06": 2.53, "DD-r²SCAN": 2.73, "HISS": 2.9, "r²SCAN": 2.2}, "barrier_on_the_curves_eV": {"r²SCAN": 0.04}, "Marcus's_barrier_eV": {"HSE06": 0.11, "DD-r²SCAN": 0.15, "HISS": 0.15, "r²SCAN": 0.09}, "emitted_light_eV": {"HSE06": 0.56, "DD-r²SCAN": 0.74, "HISS": 0.87, "r²SCAN": 0.31}, "its_width_at_0_K_eV": {"HSE06": 0.38, "DD-r²SCAN": 0.39, "HISS": 0.39}, "doubts_on_the_cross_section": "In r²SCAN the curves cross close to the minimum at which the coupling was taken, where a coupling that is linear in the move vanishes, so the cross-section may be off tenfold or more, mostly by being too small.", "direct_multiphonon_cross_section_at_300_K_cm²": {"HSE06": 7.8e-19, "DD-r²SCAN": 1.1e-19, "HISS": 1.4e-20, "r²SCAN": 5.2e-18}, "its_range_among_the_hybrids_in_decades": 1.7, "in_HSE06": {"coupling_eV_per_u½Å": 0.005, "coupling_taken_at": "F_i(0)", "Sommerfeld_factor_at_300_K": 1.0, "coefficient_at_300_K_cm³_per_s": 2e-11, "cross_section_cm²": {"150 K": 3.1e-19, "450 K": 1.5e-18}, "its_activation_energy_near_300_K_eV": 0.04}}, "hole_capture": {"reaction": "F_i(-1) + h⁺ → F_i(0)", "centre": "attractive", "energy_released_eV": {"HSE06": 0.68, "DD-r²SCAN": 0.96, "HISS": 1.16, "r²SCAN": 0.16}, "barrier_rests_on_an_extended_curve_in": "HSE06, DD-r²SCAN, HISS and r²SCAN", "barrier_on_the_curves_eV": {"DD-r²SCAN": 0.08, "HISS": 0.07}, "Marcus's_barrier_eV": {"HSE06": 0.15, "DD-r²SCAN": 0.08, "HISS": 0.06, "r²SCAN": 0.29}, "absorbed_light_that_frees_the_carrier_eV": {"HSE06": 2.66, "DD-r²SCAN": 2.96, "HISS": 3.19, "r²SCAN": 2.05}, "doubts_on_the_cross_section": "The coupling along the line is very weak, as it is where symmetry forbids it, so other vibrations, or a band just past the edge, may carry the capture. An attractive centre often captures much faster through its hydrogen-like states.", "direct_multiphonon_cross_section_at_300_K_cm²": {"HSE06": 5.9e-19, "DD-r²SCAN": 1.1e-17, "HISS": 1.4e-17, "r²SCAN": 9.6e-22}, "its_range_among_the_hybrids_in_decades": 1.4, "in_HSE06": {"coupling_eV_per_u½Å": 0.0004, "coupling_taken_at": "F_i(0)", "Sommerfeld_factor_at_300_K": 12.0, "coefficient_at_300_K_cm³_per_s": 5.9e-12, "cross_section_cm²": {"150 K": 4e-20, "450 K": 1.8e-18}, "its_activation_energy_near_300_K_eV": 0.08}}, "agreement_between_methods": {"the_level_lies": {"in the gap's lower half": "HSE06, DD-r²SCAN, HISS and r²SCAN"}, "the_lower_barrier_on_the_curves_is": {"neither, within 0.05 eV or both too high": "HSE06", "the hole's": "DD-r²SCAN and HISS", "the electron's": "r²SCAN"}, "the_electron's_capture_is": {"inverted": "HSE06, DD-r²SCAN, HISS and r²SCAN"}, "the_hole's_capture_is": {"not inverted": "HSE06, DD-r²SCAN, HISS and r²SCAN"}, "range_of_λ_among_the_hybrids_as_percent_of_its_mean": 10}, "atoms_in_HSE06": {"orbital_that_takes_the_carrier": "By Löwdin's projections at x = 0.4 and one k-point, which can make like atoms differ, it has 64% on N1 (mostly p), 8% on N6 (mostly p) and 6% on F1 (mostly p), and 4% on the half of the atoms that is furthest from the defect.", "bonds_and_near_distances_that_change_most_Å_from_0_to_-1": ["Ga1–N1 3.033 → 2.021", "Ga3–F1 2.319 → 1.973", "Ga2–F1 2.318 → 1.974", "Ga1–F1 1.861 → 1.975", "N3–Ga1 1.923 → 2.000", "Ga1–N2 1.922 → 1.999"], "columns": "atom | place at x = 0, in Å from the defect's middle | move to x = 1, in Å | moments at x = 0 and 1, in μB | Bader charges likewise", "nearest_atoms": ["F1 | 0.00 0.00 0.00 | -0.47 0.27 -0.15 | 0.08 0.00 | -0.82 -0.86", "Ga1 | 1.06 -0.61 -1.40 | 0.05 -0.03 0.48 | 0.01 0.00 | 1.75 1.76", "N1 | 1.21 -0.70 1.62 | 0.01 -0.01 -0.54 | 0.70 0.00 | -1.24 -1.66", "Ga2 | -0.44 2.08 -0.92 | -0.03 0.00 -0.01 | 0.00 0.00 | 1.73 1.76", "Ga3 | -2.02 -0.66 -0.92 | -0.02 0.03 -0.01 | 0.00 0.00 | 1.73 1.76", "Ga4 | -0.52 -1.58 1.75 | 0.05 0.03 -0.10 | 0.01 0.00 | 1.72 1.69", "Ga5 | 1.11 1.24 1.75 | 0.00 -0.06 -0.10 | 0.01 0.00 | 1.72 1.69", "N2 | -0.52 -1.65 -1.74 | 0.06 0.01 0.10 | 0.00 0.00 | -1.68 -1.69", "N3 | 1.17 1.28 -1.73 | 0.02 -0.05 0.09 | 0.00 0.00 | -1.68 -1.69", "N4 | -2.11 -0.68 1.06 | -0.04 -0.03 0.03 | 0.00 0.00 | -1.66 -1.66", "N5 | -0.47 2.17 1.06 | 0.00 0.05 0.03 | 0.00 0.00 | -1.66 -1.66", "N6 | 2.75 -1.58 3.68 | -0.02 0.01 -0.04 | 0.07 0.00 | -1.66 -1.70"]}, "curves_in_HSE06": {"columns": "x | Q in u½Å | the cell's energy in eV above its own minimum, of F_i(0) | of F_i(-1). Brackets mark a point that the curve leaves out, as one charge's electrons are changing their state there or before it, and a dash one that wasn't obtained.", "points": ["-1.12 | -6.44 | 2.618 | 5.097", "-0.84 | -4.87 | 1.418 | 3.965", "-0.58 | -3.34 | 0.625 | 3.137", "-0.32 | -1.82 | 0.173 | 2.493", "0.00 | 0.00 | 0.000 | 1.832", "0.20 | 1.15 | 0.057 | 1.421", "0.40 | 2.31 | 0.214 | 0.992", "0.60 | 3.46 | 0.439 | 0.557", "0.80 | 4.61 | (0.630) | 0.179", "1.00 | 5.77 | (0.537) | 0.000", "1.19 | 6.86 | (0.813) | 0.282", "1.27 | 7.31 | (1.162) | 0.633", "1.37 | 7.90 | (1.981) | 1.459", "1.46 | 8.43 | (3.192) | 2.677"]}, "host_crystal": {"primitive_cell_Å": ["3.1839 0.0000 0.0000", "-1.5920 2.7574 0.0000", "0.0000 0.0000 5.1846"], "supercell_matrix": [[3, -1, 1], [-2, -3, 2], [1, -2, -2]], "nearest_image_Å": 12.6, "means_over_directions_in_r²SCAN": {"optical_permittivity": 5.43, "static_permittivity": 9.95, "mean_longitudinal_optical_phonon_meV": 91}, "masses_of_one_band_and_valley_in_HSE06": {"electron": {"density_of_states": 0.2, "harmonic_mean": 0.2}, "hole": {"density_of_states": 1.4, "harmonic_mean": 0.51}}}, "notes_on_the_results": {"notes_with_values_in_HSE06_unless_they_name_another_method": ["F_i(0) is never the lowest charge (a negative U), by at least 0.05 eV: +1 and -1 are equal at 0.73 eV from the valence band's edge."]}, "run_times": ["HSE06 relaxation and search for lower electronic states in our DFT code, 3 runs (157 atoms): 17 to 29 s each on one H200.", "HSE06 in our DFT code: both charges' relaxations, the points of both curves, and the searches for lower electronic states (157 atoms): 181 s on one H200.", "HSE06 relaxation of the perfect supercell, and band edges in the primitive cell, in our DFT code (156 atoms): 16 s on one H200.", "HSE06 electron–phonon couplings with the band edges in our DFT code (157 atoms): 92 s on one H200.", "DD-r²SCAN in our DFT code: both charges' relaxations, the points of both curves, and the searches for lower electronic states (157 atoms): 236 s on one H200.", "DD-r²SCAN relaxation of the perfect supercell, and band edges in the primitive cell, in our DFT code (156 atoms): 23 s on one H200.", "HISS in our DFT code: both charges' relaxations, the points of both curves, and the searches for lower electronic states (157 atoms): 263 s on one H200.", "HISS relaxation of the perfect supercell, and band edges in the primitive cell, in our DFT code (156 atoms): 27 s on one H200.", "r²SCAN in our DFT code: both charges' relaxations, the points of both curves, and the searches for lower electronic states (157 atoms): 747 s on 32 vCPUs (AMD EPYC).", "r²SCAN relaxation of the perfect supercell, and band edges in the primitive cell, in our DFT code (156 atoms): 24 s on 32 vCPUs (AMD EPYC)."]}